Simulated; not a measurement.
{"material": "amorphous SiO₂/largely crystalline HfO₂ with an oxide layer of 75% Ce and 25% Gd", "family": "dipole layers between amorphous silica and largely crystalline hafnia", "design": {"dopant": "Ce", "codopant": "Gd", "share": 25}, "added_cations_1e14_per_cm2": {"Ce": 5.44, "Gd": 1.81}, "method": "Learned potentials made this structure. NEP89 quenched the two films, and PET-MAD relaxed them, and then, with every mass set to 25 u, melted the middle of the stack at 5000 K, held it at 3200 K for 4.5 ps, cooled it to 1400 K in 9 ps and then to 100 K, and relaxed it. r²SCAN in VASP at 420 eV (PAW, Γ point, dipole correction) then relaxed it for up to 12 steps, towards 0.12 eV/Å. Atoms tagged 0 stayed where the potentials put them, and those tagged 2 moved as one body. A threshold shift is the vacuum step of a blank, which is the same stack with a layer of HfO₂, less this stack's. The learned potential is poor for open 4f shells, so it melted Y in place of Gd, and only the DFT relaxation tells the two apart. There Gd is trivalent, with its 4f electrons held in the core, so their levels are left out of the gap. Our DFT code has no PAW file of Eu, Gd or Yb with 4f in the core, so VASP calculated these cells. The undoped ones are our DFT code's.", "check_against_measurements": "This method missed its check: for six elements, differences between mean shifts were 0.32 V off, where 0.25 was allowed and predicting no change gives 0.44. That supports a large change's direction, and not its size. The other quantities are unchecked. No measured shift was compared for Ce. Measured with Gd alone, in other stacks: about −0.35 V from a cap of unknown dose, though +0.11 V without the gate's silicon overlayer (Caraveo-Frescas et al., Applied Physics Letters, 2012).", "limits": "There is no silicon channel, gate metal or fixed charge, and the layer was put at the interface by hand. The potentials have no explicit long-range electrostatics. PET-MAD's energies favour large dipoles more than r²SCAN's do, so it probably exaggerates differences between layers. The slab's free faces can set its gap. The melt's height is fixed by an assumed volume for each oxide, which the added thickness mostly repeats.", "note": "This is one small glass. Its step scatters from glass to glass by 0.6 to 1.2 V, depending on the layer, so only the mean of many is a prediction. A state's shares are of its weight inside VASP's PAW spheres, and another division would give other shares.", "zero_of_the_shifts": "The blank only adds HfO₂ to HfO₂, which should shift nothing, yet its vacuum step lies 0.26 ± 0.05 V from that of the stack with no layer, for an unknown cause. So the zero of these shifts is unsure by about that much, and those from the blank were mostly more negative than the measured ones.", "threshold_shift_of_all_cells_V": {"mean": -0.508, "standard_error": 0.065, "cells": 121, "mean_from_the_stack_with_no_layer": -0.233}, "r2SCAN": {"vacuum_step_hafnia_less_silica_eV": -0.399, "slab_gap_eV": 1.205, "highest_filled_state_shares": {"Si": 0.0, "O": 0.94, "Hf": 0.05, "Ce": 0.0, "Gd": 0.0}, "lowest_empty_state_shares": {"Si": 0.0, "O": 0.01, "Hf": 0.0, "Ce": 0.99, "Gd": 0.0}, "threshold_shift_V": -0.452, "largest_force_left_eV_per_angstrom": 0.799, "dopants": {"Ce": {"effective_coordination_number": 5.02, "oxygen_bond_angstrom": 2.228, "share_of_its_oxygens_on_Si": 0.29, "share_of_its_oxygens_on_Hf": 0.61}, "Gd": {"effective_coordination_number": 5.01, "oxygen_bond_angstrom": 2.27, "share_of_its_oxygens_on_Si": 0.33, "share_of_its_oxygens_on_Hf": 0.44}}, "Si_O_Si_bridges": 45, "oxygens_on_one_Si": 8, "O_O_bonds": 0}, "structure_from_the_learned_potentials": {"cell_angstrom": [10.5, 10.5, 29.0], "elements": "Si O Si O O O O O O Si O O O O Si Si O Si O Si O O O O Si O Si Si O O Si O O Si Si Si O O O Si O Si O O O Si Si Si Si O O O O O O O O O O O Si Si O O Si O O Si O O O O O O O Hf Hf O O Hf O O O Hf O O Hf O Hf O O Hf O Hf O O Hf Hf O O Hf O O Hf O O O O Hf Hf Hf O O O O O Hf O Hf O O O O O O O O Hf Hf O O O Hf Hf Hf O O O O O O Hf Hf O Ce O O Ce O Ce O Ce Gd Gd Ce Ce O O O O O O O O O O O", "tags": "00010100001101010001111001111001111101100101001000011001000111011110001111212111112121212121211111221211212122221112212222211211122122121222122211111111111111111111111", "positions_angstrom": [[9.522, 5.212, 6.283], [1.116, 10.161, 7.494], [8.882, 2.516, 6.276], [2.565, 9.176, 11.841], [2.77, 6.05, 5.451], [8.583, 9.806, 13.476], [8.828, 3.955, 5.499], [6.67, 3.954, 8.849], [2.35, 8.626, 5.569], [1.227, 9.735, 5.904], [10.257, 7.567, 13.905], [0.362, 5.285, 11.792], [7.623, 1.512, 6.009], [3.994, 8.075, 9.996], [9.323, 7.994, 6.223], [3.466, 4.518, 8.989], [2.025, 3.406, 5.188], [4.542, 7.228, 8.734], [2.175, 1.933, 7.239], [2.652, 0.304, 11.375], [8.858, 1.06, 10.485], [0.497, 1.736, 9.222], [10.189, 2.588, 11.947], [5.944, 7.46, 7.915], [6.15, 8.318, 6.535], [4.402, 0.344, 11.366], [9.384, 5.371, 11.115], [10.164, 7.865, 9.348], [2.661, 0.45, 9.617], [8.635, 5.38, 7.651], [1.447, 2.0, 5.782], [6.808, 10.032, 10.334], [6.242, 2.118, 10.674], [9.684, 8.984, 14.387], [10.43, 1.496, 10.743], [1.955, 5.126, 11.479], [1.71, 0.561, 5.061], [4.212, 3.133, 9.347], [6.618, 6.028, 18.487], [3.375, 7.465, 6.019], [9.518, 6.581, 5.441], [7.577, 10.153, 14.79], [7.717, 8.217, 6.115], [4.551, 5.693, 9.228], [3.365, 7.484, 7.644], [2.111, 4.739, 6.164], [2.557, 7.969, 10.778], [8.258, 4.146, 8.626], [6.875, 0.624, 7.176], [3.033, 4.495, 7.46], [9.944, 7.774, 7.729], [0.532, 9.765, 14.782], [3.154, 3.149, 14.874], [5.924, 9.937, 6.628], [8.842, 2.826, 7.874], [9.387, 9.175, 9.861], [4.935, 7.755, 5.564], [0.576, 4.932, 6.663], [10.242, 9.147, 5.535], [1.241, 7.909, 9.795], [8.27, 10.291, 9.649], [5.753, 2.694, 9.243], [5.98, 1.523, 8.168], [9.41, 6.687, 10.173], [5.965, 0.58, 11.26], [8.975, 4.194, 10.066], [4.733, 1.346, 16.052], [1.67, 0.915, 8.391], [10.326, 1.927, 5.904], [8.086, 10.448, 8.021], [2.164, 4.791, 9.9], [2.547, 6.643, 11.76], [1.703, 6.814, 16.378], [8.053, 8.842, 19.082], [1.395, 4.768, 23.934], [1.554, 7.366, 18.38], [8.4, 6.213, 22.404], [2.755, 1.24, 12.847], [4.87, 4.191, 16.565], [1.291, 2.228, 18.674], [5.084, 8.738, 19.97], [1.457, 0.829, 20.248], [6.643, 2.377, 21.928], [6.542, 10.186, 19.79], [1.388, 2.324, 23.872], [6.226, 3.276, 13.656], [3.144, 3.62, 23.511], [2.706, 3.5, 17.92], [6.645, 3.627, 23.515], [10.209, 3.56, 18.26], [4.898, 10.018, 23.931], [3.179, 10.012, 19.76], [10.142, 7.62, 21.914], [3.159, 4.584, 19.771], [8.417, 5.159, 20.345], [1.518, 8.78, 19.925], [4.834, 9.814, 16.594], [4.928, 7.229, 18.686], [6.648, 10.347, 22.118], [8.401, 10.025, 23.929], [5.181, 2.617, 17.648], [3.148, 5.091, 22.119], [1.424, 3.575, 20.18], [3.02, 4.849, 16.088], [10.145, 10.346, 22.107], [4.882, 5.809, 20.306], [3.143, 2.37, 21.923], [7.886, 1.142, 15.31], [4.898, 0.961, 22.409], [10.148, 8.874, 23.497], [1.396, 0.958, 22.396], [10.137, 2.374, 21.917], [1.189, 4.78, 14.839], [0.791, 1.815, 15.973], [8.526, 5.934, 16.083], [8.396, 2.332, 23.88], [4.898, 6.209, 22.408], [0.944, 0.461, 11.422], [3.149, 8.872, 23.501], [6.658, 7.625, 21.922], [3.152, 7.618, 21.918], [3.15, 10.343, 22.11], [4.892, 4.77, 23.939], [3.292, 5.995, 18.224], [10.173, 6.492, 18.526], [1.398, 7.577, 23.867], [4.795, 0.712, 20.343], [10.308, 4.894, 19.756], [6.602, 4.511, 19.743], [8.408, 7.581, 23.879], [6.647, 5.097, 22.125], [1.548, 6.05, 20.17], [8.396, 0.965, 22.402], [1.397, 6.204, 22.4], [1.316, 10.441, 16.546], [4.891, 2.327, 23.885], [2.683, 0.648, 18.038], [4.903, 7.578, 23.877], [8.397, 4.775, 23.936], [10.147, 5.091, 22.115], [4.814, 3.4, 19.519], [6.653, 8.875, 23.507], [10.143, 3.621, 23.507], [1.399, 10.018, 23.922], [7.992, 2.692, 12.866], [8.448, 5.149, 12.412], [6.025, 9.755, 14.945], [10.046, 9.841, 19.669], [7.053, 3.179, 18.188], [4.667, 1.82, 13.96], [3.666, 6.308, 14.808], [1.276, 2.802, 13.838], [9.654, 5.504, 14.327], [9.103, 2.422, 16.649], [2.236, 7.675, 14.515], [8.207, 7.332, 17.441], [0.42, 8.927, 17.571], [8.554, 9.007, 15.664], [10.296, 0.88, 18.046], [2.519, 3.977, 12.389], [6.552, 0.806, 12.755], [3.4, 8.641, 18.128], [9.324, 3.304, 14.532], [3.016, 9.565, 15.634], [5.893, 0.396, 18.03], [8.313, 0.629, 20.298], [5.898, 8.166, 17.183]]}, "structure_after_r2SCAN": {"cell_angstrom": [10.5, 10.5, 29.0], "elements": "Si O Si O O O O O O Si O O O O Si Si O Si O Si O O O O Si O Si Si O O Si O O Si Si Si O O O Si O Si O O O Si Si Si Si O O O O O O O O O O O Si Si O O Si O O Si O O O O O O O Hf Hf O O Hf O O O Hf O O Hf O Hf O O Hf O Hf O O Hf Hf O O Hf O O Hf O O O O Hf Hf Hf O O O O O Hf O Hf O O O O O O O O Hf Hf O O O Hf Hf Hf O O O O O O Hf Hf O Ce O O Ce O Ce O Ce Gd Gd Ce Ce O O O O O O O O O O O", "tags": "00010100001101010001111001111001111101100101001000011001000111011110001111212111112121212121211111221211212122221112212222211211122122121222122211111111111111111111111", "positions_angstrom": [[9.522, 5.212, 6.283], [1.116, 10.161, 7.494], [8.882, 2.516, 6.276], [2.599, 9.224, 11.786], [2.77, 6.05, 5.451], [8.566, 9.907, 12.842], [8.828, 3.955, 5.499], [6.67, 3.954, 8.849], [2.35, 8.626, 5.569], [1.227, 9.735, 5.904], [10.244, 7.756, 13.427], [0.487, 5.066, 11.805], [7.623, 1.512, 6.009], [4.038, 8.119, 9.977], [9.323, 7.994, 6.223], [3.478, 4.513, 8.976], [2.025, 3.406, 5.188], [4.542, 7.228, 8.734], [2.175, 1.933, 7.239], [2.568, 0.356, 11.302], [8.812, 1.04, 10.4], [0.499, 1.746, 9.2], [10.197, 2.499, 11.884], [5.944, 7.46, 7.915], [6.15, 8.318, 6.535], [4.364, 0.446, 11.438], [9.53, 5.326, 11.082], [10.212, 7.89, 9.326], [2.707, 0.499, 9.588], [8.635, 5.38, 7.651], [1.447, 2.0, 5.782], [6.73, 10.014, 10.29], [6.215, 2.114, 10.672], [9.596, 9.167, 13.88], [10.384, 1.407, 10.681], [2.09, 5.129, 11.46], [1.71, 0.561, 5.061], [4.216, 3.131, 9.343], [6.307, 6.329, 17.963], [3.375, 7.465, 6.019], [9.518, 6.581, 5.441], [7.388, 10.377, 13.993], [7.717, 8.217, 6.115], [4.546, 5.7, 9.24], [3.365, 7.484, 7.644], [2.111, 4.739, 6.164], [2.573, 8.039, 10.692], [8.258, 4.146, 8.626], [6.875, 0.624, 7.176], [3.033, 4.495, 7.46], [9.944, 7.774, 7.729], [0.393, 10.023, 14.342], [2.975, 3.217, 14.747], [5.924, 9.937, 6.628], [8.842, 2.826, 7.874], [9.276, 9.07, 9.874], [4.935, 7.755, 5.564], [0.576, 4.932, 6.663], [10.242, 9.147, 5.535], [1.297, 8.063, 9.687], [8.221, 10.239, 9.64], [5.752, 2.694, 9.233], [5.98, 1.523, 8.168], [9.685, 6.608, 10.138], [5.928, 0.57, 11.233], [8.982, 4.175, 10.065], [4.775, 1.616, 15.439], [1.67, 0.915, 8.391], [10.326, 1.927, 5.904], [8.086, 10.448, 8.021], [2.178, 4.781, 9.88], [2.49, 6.719, 11.668], [1.297, 7.22, 15.881], [7.784, 9.13, 18.664], [1.115, 5.171, 23.35], [1.256, 7.625, 17.916], [8.12, 6.616, 21.819], [2.509, 1.439, 12.583], [4.797, 4.345, 16.128], [1.054, 2.476, 18.085], [4.778, 9.063, 19.424], [1.195, 1.143, 19.69], [6.363, 2.78, 21.344], [6.294, 10.464, 19.295], [1.108, 2.727, 23.287], [6.214, 3.57, 13.26], [2.863, 4.023, 22.926], [2.67, 3.608, 17.497], [6.365, 4.03, 22.93], [9.97, 3.836, 17.697], [4.618, 10.421, 23.346], [2.931, 10.246, 19.274], [9.862, 8.023, 21.328], [2.905, 4.819, 19.336], [8.145, 5.436, 19.781], [1.222, 9.064, 19.448], [4.768, 10.127, 15.979], [4.611, 7.515, 18.176], [6.368, 10.75, 21.533], [8.12, 10.428, 23.344], [4.861, 2.773, 17.275], [2.868, 5.494, 21.534], [1.148, 3.86, 19.569], [2.981, 5.044, 15.8], [9.864, 10.749, 21.522], [4.574, 6.163, 19.768], [2.862, 2.773, 21.338], [7.873, 1.294, 14.682], [4.618, 1.364, 21.824], [9.868, 9.277, 22.912], [1.115, 1.361, 21.811], [9.856, 2.777, 21.332], [1.176, 4.924, 14.674], [0.79, 1.99, 15.754], [8.215, 6.19, 15.732], [8.116, 2.735, 23.296], [4.618, 6.612, 21.823], [0.843, 0.259, 11.233], [2.869, 9.275, 22.916], [6.378, 8.028, 21.337], [2.871, 8.021, 21.334], [2.87, 10.746, 21.526], [4.612, 5.173, 23.354], [2.995, 6.164, 17.673], [9.885, 6.756, 18.019], [1.117, 7.98, 23.282], [4.53, 1.042, 19.747], [10.026, 5.162, 19.214], [6.34, 4.847, 19.247], [8.127, 7.984, 23.294], [6.367, 5.501, 21.54], [1.278, 6.332, 19.64], [8.116, 1.368, 21.818], [1.117, 6.607, 21.815], [1.174, 10.565, 16.133], [4.61, 2.73, 23.3], [2.531, 0.865, 17.563], [4.623, 7.981, 23.292], [8.117, 5.178, 23.351], [9.866, 5.494, 21.53], [4.598, 3.724, 19.114], [6.373, 9.278, 22.922], [9.863, 4.024, 22.922], [1.118, 10.421, 23.337], [8.018, 2.847, 12.741], [8.543, 5.265, 12.34], [5.946, 9.775, 14.467], [9.793, 10.126, 19.205], [6.78, 3.38, 17.786], [4.437, 2.425, 13.434], [3.577, 6.564, 14.628], [1.073, 2.929, 13.778], [9.656, 5.751, 14.271], [8.584, 2.55, 16.495], [2.16, 7.937, 14.15], [7.898, 7.691, 16.971], [0.124, 9.206, 17.157], [8.408, 9.176, 15.051], [9.998, 1.136, 17.601], [2.873, 4.114, 12.37], [6.589, 0.821, 12.697], [3.037, 8.81, 17.682], [9.261, 3.499, 14.415], [2.899, 9.817, 15.196], [5.754, 0.711, 17.499], [8.02, 0.985, 19.734], [5.67, 8.501, 16.774]]}, "run_times": ["melt and quench of 2 cells with the learned potential PET-MAD, 64 runs (167 atoms): 2,707 to 6,148 s each on 4 vCPUs (AMD EPYC, Intel Xeon).", "r²SCAN relaxation in VASP, 127 runs (167 atoms): 1,610 to 22,745 s each on 16 vCPUs (AMD EPYC, Intel Xeon).", "HSE06 single point in VASP, 4 runs (167 atoms): 1,684 to 2,945 s each on 16 vCPUs (AMD EPYC, Intel Xeon).", "r²SCAN relaxation in VASP, with no result as it passed its time limit: 24,004 s on 16 vCPUs (Intel Xeon)."]}